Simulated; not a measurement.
{"formula": "K3TeCl", "space_group": "P2_1/m", "property": "Bader charges", "method": {"name": "r²SCAN+rVV10, with Bader's analysis of the density", "program": "our DFT code", "known_error": "In our tests on over 100 crystals, our DFT code's and VASP's mean charges of an element differed by 0.01 e in the median, and by about 0.3 e at most, in perchlorates, where our DFT code's match a calculation with all the electrons."}, "notes": ["A Bader charge is not an oxidation state: in a salt it's usually smaller, and in an alloy it also counts how the atoms share the space.", "Our own script averages the atoms' charges, and gives any maximum of the density on a bond between two like atoms of a non-metal or metalloid to those atoms.", "The values leave out spin–orbit coupling.", "The remaining notes are on the crystal's structure and ground state.", "The gap in r²SCAN+rVV10 is typically 20 to 30% too narrow, by our tests."], "values": {"mean_charges_e": {"K": 0.8, "Te": -1.52, "Cl": -0.87}, "mean_basin_volumes_Å3": {"K": 23.9, "Te": 67.2, "Cl": 40.7}}, "structure": {"cell": {"a": 8.885, "b": 4.814, "c": 9.162, "beta": 97.31}, "sites": [["K", "2e", 0.0945, 0.25, 0.3187], ["K", "2e", 0.3187, 0.25, 0.9633], ["K", "2e", 0.6215, 0.25, 0.384], ["Te", "2e", 0.6433, 0.25, 0.7724], ["Cl", "2e", 0.1398, 0.25, 0.6575]], "relaxed_in": "r²SCAN+rVV10", "starting_structure": "a calculated one from the Alexandria database"}, "ground_state": {"method": "r²SCAN+rVV10", "program": "our DFT code", "energy_above_hull_meV_per_atom": 56, "magnetic_order": "none"}, "notes_on_the_results": {"notes": ["The basins leave out 8% of the cell, where the density is under 0.001 electrons per bohr³."]}, "run_times": {"this_property": ["Our DFT code, r²SCAN+rVV10 single point with Bader charges (10 atoms, 100 k-points): 11 s on 16 vCPUs (Intel Xeon)."]}}